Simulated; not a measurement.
{"formula": "Y6RhPt5", "space_group": "Immm", "property": "plasma frequency and Fermi velocity", "method": {"name": "r²SCAN", "program": "The DFT code and BoltzTraP2 26.3.1", "known_error": "In our tests on 28 metals, its plasma frequencies missed the measured ones by 13% in the median and were mostly too high, most of all in the magnets Fe and FeSn, at 1.7 and 2.6 times the measured."}, "notes": ["BoltzTraP2 interpolated the bands from 7201 irreducible k-points. The sums over the Fermi surface are at 300 K, without spin–orbit coupling. The plasma frequency is Drude's, unscreened. All electrons are taken to have one mean free path λ, which isn't calculated. Correlations that make electrons heavier are left out."], "values": {"plasma_frequency_eV": 5.8, "rms_fermi_velocity_1e5_m_per_s": 7.55, "resistivity_times_mean_free_path_1e-16_ohm_m2": 11.4, "lowest_plasma_frequency_eV": 5.44, "highest_plasma_frequency_eV": 6.37, "resistivity_times_mean_free_path_along_best_axis_1e-16_ohm_m2": 9.71, "resistivity_times_mean_free_path_along_worst_axis_1e-16_ohm_m2": 12.6}, "structure": {"cell": {"a": 4.909, "b": 6.941, "c": 14.76}, "sites": [["Y", "4g", 0, 0.2494, 0], ["Y", "8l", 0, 0.2506, 0.334], ["Rh", "2b", 0, 0.5, 0.5], ["Pt", "2c", 0.5, 0.5, 0], ["Pt", "4i", 0, 0, 0.1619], ["Pt", "4j", 0.5, 0, 0.3308]], "relaxed_in": "r²SCAN", "starting_structure": "a calculated one from the Alexandria database"}, "ground_state": {"method": "r²SCAN", "program": "dft", "energy_above_hull_meV_per_atom": 62, "magnetic_order": "none"}, "notes_on_the_results": {"notes": ["The plasma frequency is 6.37 eV along b, 5.56 along c and 5.44 along a, with a root mean square of 5.80. On their own k-mesh, these sums have 0.47 states per eV and atom at the Fermi level.", "The resistivity times λ is 9.71 × 10⁻¹⁶ Ω m² along b, 12.4 along c and 12.6 along a, with a harmonic mean of 11.4."]}, "run_times": {"this_property": ["r²SCAN single point with band energies, 20 runs (12 atoms, 200 k-points): from 14 s (bands at 65 k-points) to 76 s (bands at 900 k-points) on 16 vCPUs, summing to 11 min.", "BoltzTraP2, band interpolation and Boltzmann transport, 5 runs (12 atoms, 7 bands): from 7 s (65 irreducible k-points) to 37 s (2,428 irreducible k-points) on 4 vCPUs (AMD EPYC), summing to 75 s.", "BoltzTraP2, band interpolation and Boltzmann transport (12 atoms, 7 bands, 7,201 irreducible k-points): 3.0 min on 32 vCPUs (AMD EPYC).", "Together these used 4.5 vCPU-hours."]}}